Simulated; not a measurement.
{"formula": "Cs2K2HgBi2", "space_group": "R-3m", "property": "electric field gradients and quadrupole couplings", "method": {"name": "r²SCAN+rVV10", "program": "dft", "known_error": "These runs use's own PAW data, which differ from the ground state's."}, "notes": ["Spin–orbit coupling is left out, which can move the gradients at and beside Hg and Bi. In our tests it moved some heavy elements' by next to nothing, and Bi's in Bi₂Se₃ by over half.", "We haven't compared a gradient at Hg with measurement, so the known error doesn't cover it.", "The remaining notes are on the crystal's structure and ground state.", "The ground state's two gaps alone don't show whether spin–orbit coupling has inverted the bands.", "Without spin–orbit coupling, the gap in r²SCAN+rVV10 of a compound of Pb, Bi or Po can be far wider than the real one, as it is in PbTe and Bi₂Te₃.", "With spin–orbit coupling a gap in r²SCAN+rVV10 is usually too narrow, unless the bands are inverted, so it needn't be nearer the real one than the gap without."], "values": {"sites": {"Cs": {"Vzz_1e21_V_per_m2": 8.14, "asymmetry": 0.0, "isotope": "133Cs", "quadrupole_coupling_size_MHz": 0.675, "highest_NQR_line_MHz": 0.145}, "K": {"Vzz_1e21_V_per_m2": 0.83, "asymmetry": 0.0, "isotope": "39K", "quadrupole_coupling_size_MHz": 1.21, "highest_NQR_line_MHz": 0.607}, "Hg": {"Vzz_1e21_V_per_m2": -61.3, "asymmetry": 0.0, "isotope": "201Hg", "quadrupole_coupling_size_MHz": 574, "highest_NQR_line_MHz": 287}, "Bi": {"Vzz_1e21_V_per_m2": 60.3, "asymmetry": 0.0, "Vzz_axis": "along c (towards a neighbouring Hg)", "isotope": "209Bi", "quadrupole_coupling_size_MHz": 615, "highest_NQR_line_MHz": 103}}}, "structure": {"cell": {"a": 6.349, "c": 29.935}, "sites": [["Cs", "6c", 0, 0, 0.3761], ["K", "6c", 0, 0, 0.2087], ["Hg", "3a", 0, 0, 0], ["Bi", "6c", 0, 0, 0.0919]], "relaxed_in": "r²SCAN+rVV10", "starting_structure": "a calculated one from the Open Quantum Materials Database"}, "ground_state": {"method": "r²SCAN+rVV10", "program": "dft", "energy_above_hull_meV_per_atom": 12, "magnetic_order": "none"}, "notes_on_the_results": {"notes": ["The gradients are for atoms at rest. Vzz is the tensor's principal value of largest size. A coupling is the size of eQVzz/h, for the isotope's tabulated quadrupole moment Q (Stone, IAEA, INDC(NDS)-0833, 2021, and for Bi arXiv:2503.19488).", "By Löwdin's projections in the DFT code, Bi's p orbital along the axis of Vzz holds 1.21 electrons, and the two across it 1.51 each on average. These counts move charge from anions to cations, so they compare only between sites with like neighbours, and to about 0.03 electron. In our tests such counts followed large changes of a gradient, but not always those of about 10%."]}, "run_times": {"this_property": ["r²SCAN+rVV10 single point with electric field gradients (7 atoms, 108 k-points): 24 s on 4 vCPUs (Intel Xeon).", "r²SCAN+rVV10 single point (7 atoms, 108 k-points): 42 s on 4 vCPUs (Intel Xeon).", "Together these used 4.4 vCPU-minutes."]}}